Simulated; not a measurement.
{"formula": "BiFeO(AsO4)", "space_group": "P-1", "property": "magnetic ordering temperature, exchange couplings and magnons", "method": {"name": "r²SCAN+U (U = 2.5 eV on Fe) fit to collinear orders' energies, with a classical Monte Carlo", "program": "The DFT code and UppASD 6.0.2", "known_error": "On oxides and fluorides with a U it was mostly too low, and came within a quarter of the measured ordering temperature for 7 of 9 in our first test but only 1 of 11 in a second, where it gave 0.1 to 2 times the measured one, and it was far too high for a ferromagnetic iodide."}, "notes": ["These values belong to the calculated collinear order, which may well not be the real one, and another order would have others.", "The couplings are from the energies of collinear orders, with the relaxed crystal held. 22 runs were made, in cells of up to 32 atoms. The k-meshes have 24 to 48 points.", "The model leaves out anisotropy, which can hold a collinear order against a small gain.", "The Curie–Weiss temperature is much rougher than an ordering temperature, and can have the wrong sign where couplings compete.", "A coupling's neighbours are the number of such pairs that an atom of its first site has, on average.", "With the same couplings, quantum spins S would have mean-field and Curie–Weiss temperatures (S + 1)/S times as large as these classical ones.", "With a U the couplings and magnons may still be too strong. Classical spins order too low, which can hide that in the temperature.", "The values leave out spin–orbit coupling.", "The remaining notes are on the crystal's structure and ground state.", "In our tests on oxides, the gap in r²SCAN with a U missed measured ones by 0.5 eV on average, and was about as often too wide as too narrow.", "With spin–orbit coupling a gap in r²SCAN+U is usually too narrow, so it needn't be nearer the real one than the gap without.", "r²SCAN+U can choose the wrong magnetic order, or give one to a crystal that really has none."], "caution": "Some of these results are doubtful; see the notes after them.", "structure": {"cell": {"a": 5.256, "b": 6.878, "c": 6.938, "alpha": 109.02, "beta": 96.73, "gamma": 109.12}, "sites": [["Bi", "2i", 0.0846, 0.0211, 0.2571], ["Fe", "2i", 0.3282, 0.7241, 0.8684], ["As", "2i", 0.3521, 0.6171, 0.3183], ["O", "2i", 0.089, 0.3732, 0.278], ["O", "2i", 0.2297, 0.7276, 0.1597], ["O", "2i", 0.2703, 0.0538, 0.0091], ["O", "2i", 0.3573, 0.4102, 0.7393], ["O", "2i", 0.429, 0.7906, 0.5756]], "relaxed_in": "r²SCAN+U (U = 2.5 eV on Fe)", "starting_structure": "a calculated one from the Open Quantum Materials Database"}, "values": {"neel_temperature_K": null, "mean_field_temperature_K": null, "curie_weiss_temperature_K": -13, "model_keeps_the_order": false, "magnon_bandwidth_meV": null, "mean_spins_with_what_they_induce_μB": {"Fe": 4.0}, "chief_couplings": [{"pair": "Fe–Fe", "distance_Å": 4.79, "neighbours": 1, "spins": "parallel", "J_meV": 0.09}, {"pair": "Fe–Fe", "distance_Å": 5.11, "neighbours": 1, "spins": "opposed", "J_meV": 0.13}, {"pair": "Fe–Fe", "distance_Å": 5.26, "neighbours": 2, "spins": "parallel", "J_meV": -0.06}, {"pair": "Fe–Fe", "distance_Å": 5.87, "neighbours": 1, "spins": "opposed", "J_meV": -1.07}, {"pair": "Fe–Fe", "distance_Å": 5.93, "neighbours": 1, "spins": "opposed", "J_meV": -1.59}, {"pair": "Fe–Fe", "distance_Å": 6.94, "neighbours": 2, "spins": "opposed", "J_meV": -0.43}]}, "ground_state": {"method": "r²SCAN+U", "program": "dft", "energy_above_hull_meV_per_atom": 12, "magnetic_order": "antiferromagnetic"}, "notes_on_the_results": {"notes": ["They are fitted to E = −Σ J e·e over pairs of unit vectors, so a positive J favours parallel spins. There are 11 couplings, out to 7.4 Å, which take in those of longer bonds. Of the couplings, 5 are too small to tell from none, and taken as none. The fit has no separate term for one bond within that reach, at 6.52 Å, so its coupling is either missing or taken in by others. The fit misses the energies by 0.07 meV per spin, where those energies span 3.6 meV per spin. So large a misfit could hide weak couplings that matter, so the results are rough.", "All of one atom's couplings add up to: Fe +3.38 meV. In such a sum each counts as positive where it favours this order. In the model, parallel spins lie 3.4 meV per spin above this order, with the structure held.", "Cooled in UppASD, the model ends in another collinear order, 0.16 meV per spin below this order. That gain is 8.4% of the cooled state's energy. In that state the Fe–Fe pairs at 5.11 Å that are opposed in this order have a mean cosine of +1.00, and the Fe–Fe pairs at 5.26 Å that are parallel in this order have a mean cosine of −1.00.", "In a classical Monte Carlo (UppASD) the cooled state orders at 7.6 K, against 14 K in mean field. Since that state isn't the collinear order that was calculated, neither of its temperatures is given as a value. In one direction the order has next to no stiffness, so the Monte Carlo's figure depends much on the shape of the sample that was simulated, and isn't given as a value.", "The remaining notes are on the crystal's structure and ground state.", "The ground state's band edges weren't searched for again with spin–orbit coupling, so its gap with that may be too wide."]}, "run_times": {"this_property": ["r²SCAN+U single point, 22 runs (spin-polarised): from 11 s (16 atoms, 48 k-points) to 24 s (32 atoms, 36 k-points) on 16 vCPUs (AMD EPYC), summing to 6.0 min.", "UppASD, classical Heisenberg Monte Carlo temperature scan with the model's ground state (4 spins and 16 couplings per cell, supercells of some thousands of spins): 19 s on 16 vCPUs (Intel Xeon).", "Together these used 1.7 vCPU-hours."]}}